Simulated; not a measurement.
{"formula": "BiVO4", "space_group": "I4_1/amd", "property": "relaxed structure and ground state", "method": {"name": "MS2", "program": "VASP 6.6.1", "in_general": "The crystal is relaxed with density functional theory in VASP, a plane-wave PAW code, using MS2, a meta-GGA functional, with spin. DFT starts from a learned potential's guess (PET-MAD or PET-OMat) where that lies near the starting structure, and from the starting structure too where the guess goes far. A few collinear magnetic orders are tried wherever a moment survives, and the relaxation keeps the starting symmetry unless such an order lowers it. All this is at 0 K, for perfectly ordered crystals, without zero-point energy, spin–orbit coupling, a Hubbard U or long-range dispersion forces. VASP gives the energies, forces and stresses, and our own optimiser moves the atoms and the cell, with the stress corrected for the finite cutoff. In our tests, runs on one structure settled in states up to 0.17 eV per atom apart, and volumes were up to 8% too small.", "caveats": ["Spin–orbit coupling, which is left out, may narrow this gap. In our tests on 266 insulators with bismuth, pooled over methods from PBE and r²SCAN to hybrids and G₀W₀, it took 0.45 eV off the gap in the median, and up to 1.7."]}, "values": {"volume_Å3_per_atom": 14.28, "density_g_per_cm3": 6.28, "formation_energy_eV_per_atom": -1.998, "band_gap_eV": 2.78, "least_direct_gap_eV": 2.78, "magnetic_order": "none"}, "structure": {"origin_choice": 2, "cell": {"a": 7.312, "c": 6.412}, "sites": [["Bi", "4a", 0, 0.75, 0.125], ["V", "4b", 0, 0.25, 0.375], ["O", "16h", 0, 0.0689, 0.205]], "relaxed_in": "MS2", "starting_structure": "a measured one from the Crystallography Open Database", "before_relaxation": {"space_group": "I4_1/amd", "origin_choice": 2, "cell": {"a": 7.303, "c": 6.584}, "sites": [["Bi", "4a", 0, 0.75, 0.125], ["V", "4b", 0, 0.25, 0.375], ["O", "16h", 0, 0.072, 0.208]]}}, "measured": ["Measured at an unlisted temperature: a = 7.303 Å and c = 6.584 Å (Neues Jahrbuch für Mineralogie, Monatshefte, page 151, 1981; COD 9011741). The relaxed volume is 2.4% smaller. In the measured cell, the relaxed fractional coordinates put every atom within 0.03 Å of its measured place."], "notes_on_the_results": {"notes": ["Relaxed BiVO₄: space group I4_1/amd, 12 atoms in the primitive cell, 14.28 Å³ per atom, 6.28 g/cm³", "Neighbours: Bi has 8 O (4 at 2.39 and 4 at 2.50 Å) [distorted BiO₈ triangular dodecahedron]. V has 4 O at 1.72 Å [VO₄ tetrahedron, angles 101 to 114°]. O has 1 V at 1.72 Å and 2 Bi at 2.39 and 2.50 Å. The shortest Bi–V distance is 3.21 Å, Bi–Bi 3.99 Å and V–V 3.99 Å.", "Formation energy: −1.998 eV per atom, from rhombohedral Bi (space group R-3m), bcc V (space group Im-3m) and O₂ molecules.", "Magnetism: no moments survive from a start with parallel spins.", "Band gap (MS2): 2.78 eV, direct, at a point near k = (0, 0, 0.66). Spin–orbit coupling, which is left out, may narrow this gap. In our tests on 266 insulators with bismuth, pooled over methods from PBE and r²SCAN to hybrids and G₀W₀, it took 0.45 eV off the gap in the median, and up to 1.7. Here k is in the reciprocal axes of the conventional cell."]}, "run_times": {"this_calculation": ["VASP, MS2 single point, 2 runs (12 atoms): 4.0 min (3×3×3 k-mesh, spin-polarised, light settings) and 5.1 min (5×5×5 k-mesh) on 4 vCPUs (AMD EPYC).", "The learned potential PET-OMat, finite-difference Hessian to precondition DFT's relaxation (12 atoms): 8 s on 4 vCPUs (Intel Xeon).", "VASP, MS2 relaxation (12 atoms, 3×3×3 k-mesh, 4 steps): 5.0 min on 16 vCPUs (AMD EPYC).", "VASP, MS2 single point with band energies (12 atoms, 4×4×4 k-mesh, bands at 177 k-points): 9.8 min on 16 vCPUs (AMD EPYC).", "Together these used 4.6 vCPU-hours."]}}